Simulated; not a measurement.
{"series": "added N (1/2 for each (1×1) cell), on bare fcc (110) faces of the class: metal", "what_changes": "the material, and with it the slab's cell and thickness", "about": "These values are gathered from the members' own records, and the series may have further members that aren't given here. A pair of members is compared in the methods that have both. The methods disagree on it if two put it in opposite orders, each by more than any stated margin, and it's otherwise too close to tell if one is within that margin. Signs are counted likewise. A percentage is null where the mean size is within the margin. Agreement between methods doesn't show that they're right.", "quantities": [{"quantity": "the mean energy of 1/2 N₂(g) → N(surface), in eV", "methods_and_checks": ["r²SCAN+rVV10, on the lowest structures that a search on learned potentials and DFT's relaxations found. A mean or a change counts from the starting surface. RPBE and rev-vdW-DF2 are single points on the r²SCAN+rVV10 structures and lattice, and of those only rev-vdW-DF2 has dispersion. The cell keeps the untreated lattice, so a modified layer can be strained. Energies have no zero-point, thermal or spin–orbit terms, and none is a barrier. Against measurements, r²SCAN+rVV10 overbound atoms on metals by a mean 12% of their bonds (28% for halogens), where RPBE erred by 5%, and its shifts of levels were off by 38%. Both missed our marks."], "members": [{"member": "bare Al(110), at 4.4 per nm²", "note": "Back bonds broken in the cell: 6. Added atoms that lie beneath a neighbour: 3. Atoms other than H, N, O, S and halogens that lie over 1.2 Å from the starting places that they best match: 1 Al (up to 3.7 Å). New bonds among the surface's own atoms: 2 Al–Al.", "r²SCAN+rVV10": -1.75, "RPBE": -1.04, "rev-vdW-DF2": -1.62}, {"member": "bare Cu(110), at 5.6 per nm²", "note": "Back bonds broken in the cell: 12. Added atoms that lie beneath a neighbour: 0. Atoms other than H, N, O, S and halogens that lie over 1.2 Å from the starting places that they best match: 2 Cu (up to 4.2 Å). New bonds among the surface's own atoms: 8 Cu–Cu.", "r²SCAN+rVV10": 0.39, "RPBE": 1.0, "rev-vdW-DF2": 0.59}], "agreement": {"margin": 0.03, "all methods": {"on_each_member's_sign": {"agree": 2, "disagree": 0}, "on_each_pair's_order": {"agree": 1, "disagree": 0}}, "RPBE against r²SCAN+rVV10": {"on_each_member's_sign": {"agree": 2, "disagree": 0}, "on_each_pair's_order": {"agree": 1, "disagree": 0}, "mean_difference": 0.66, "mean_absolute_difference_as_percent_of_the_mean_size": 61.7, "mean_absolute_difference_in_changes_between_members_as_percent_of_their_mean_size": 4.7}, "rev-vdW-DF2 against r²SCAN+rVV10": {"on_each_member's_sign": {"agree": 2, "disagree": 0}, "on_each_pair's_order": {"agree": 1, "disagree": 0}, "mean_difference": 0.165, "mean_absolute_difference_as_percent_of_the_mean_size": 15.4, "mean_absolute_difference_in_changes_between_members_as_percent_of_their_mean_size": 3.3}}}, {"quantity": "the change of the work function, in eV", "methods_and_checks": ["r²SCAN+rVV10, on the lowest structures that a search on learned potentials and DFT's relaxations found. A mean or a change counts from the starting surface. RPBE and rev-vdW-DF2 are single points on the r²SCAN+rVV10 structures and lattice, and of those only rev-vdW-DF2 has dispersion. The cell keeps the untreated lattice, so a modified layer can be strained. Energies have no zero-point, thermal or spin–orbit terms, and none is a barrier. Against measurements, r²SCAN+rVV10 overbound atoms on metals by a mean 12% of their bonds (28% for halogens), where RPBE erred by 5%, and its shifts of levels were off by 38%. Both missed our marks. A rebuilt layer's shift of levels depends on the structure that its search ended in, which all the methods share. In 76 such layers a second search moved it by a mean 22% (0.24 eV) in r²SCAN+rVV10, and by up to 2 eV, with a change of sign. It moved 78 plain overlayers' shifts by a mean 4%, and seven of those by 0.05 to 0.5 eV."], "members": [{"member": "bare Al(110), at 4.4 per nm²", "r²SCAN+rVV10": -0.42, "RPBE": -0.4, "rev-vdW-DF2": -0.38}, {"member": "bare Cu(110), at 5.6 per nm²", "r²SCAN+rVV10": 0.65, "RPBE": 0.59, "rev-vdW-DF2": 0.6}], "agreement": {"margin": 0.03, "all methods": {"on_each_member's_sign": {"agree": 2, "disagree": 0}, "on_each_pair's_order": {"agree": 1, "disagree": 0}}, "RPBE against r²SCAN+rVV10": {"on_each_member's_sign": {"agree": 2, "disagree": 0}, "on_each_pair's_order": {"agree": 1, "disagree": 0}, "mean_difference": -0.02, "mean_absolute_difference_as_percent_of_the_mean_size": 7.5, "mean_absolute_difference_in_changes_between_members_as_percent_of_their_mean_size": 7.5}, "rev-vdW-DF2 against r²SCAN+rVV10": {"on_each_member's_sign": {"agree": 2, "disagree": 0}, "on_each_pair's_order": {"agree": 1, "disagree": 0}, "mean_difference": -0.005, "mean_absolute_difference_as_percent_of_the_mean_size": 8.4, "mean_absolute_difference_in_changes_between_members_as_percent_of_their_mean_size": 8.4}}}]}